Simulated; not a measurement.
{"formula": "Bi6MoO12", "space_group": "R-3", "property": "refractive index and optical absorption", "method": {"name": "r²SCAN by independent particles, moved to HSE06's gap, without excitons, local fields, phonons or spin–orbit coupling", "program": "dft", "known_error": "In our tests on 54 crystals with direct gaps over 1.2 eV, it missed the refractive index measured below the gap by 3% on average, while Abbe numbers were about a quarter too high, and absorption near the edge was often only half the measured."}, "notes": ["If p, d or f levels of Bi form a band edge, spin–orbit coupling mixes them, which can brighten a weak or forbidden transition, though not one that parity forbids.", "The onsets share the error of HSE06's gap. In our tests on 25 oxides of early transition metals to which it gave 2 to 4 eV, HSE06 missed the measured gap, mostly an edge of absorption, by 0.4 eV on average, and was usually too wide.", "Coordinates of k are in the reciprocal axes of the conventional cell.", "The remaining notes are on the crystal's structure and ground state.", "With spin–orbit coupling a gap in r²SCAN is usually too narrow, so it needn't be nearer the real one than the gap without."], "caution": "Some of these results are doubtful; see the notes after them.", "values": {"refractive_index_at_long_wavelengths": 2.51, "electronic_permittivity": 6.3, "refractive_index_at_589_nm": 2.7, "refractive_index_at_589_nm_by_polarisation": {"across c": 2.74, "along c": 2.62}, "birefringence_at_long_wavelengths": 0.055, "birefringence_at_589_nm": 0.11, "abbe_number": 8.9, "onset_of_direct_absorption_at_1_per_μm_eV": 3.03, "onset_above_band_gap_eV": 0.33, "onset_of_direct_absorption_at_10_per_μm_eV": 3.18, "direct_absorption_at_589_nm_per_μm": 0, "efficiency_of_an_ideal_solar_cell_0.5_μm_thick_by_direct_absorption_percent": 3.9}, "structure": {"cell": {"a": 10.407, "c": 9.354}, "sites": [["Bi", "18f", 0.0472, 0.2387, 0.6599], ["Mo", "3a", 0, 0, 0], ["O", "18f", 0.0412, 0.1694, 0.8837], ["O", "18f", 0.0397, 0.2001, 0.3861]], "relaxed_in": "r²SCAN", "starting_structure": "a calculated one from the Alexandria database"}, "ground_state": {"method": "r²SCAN", "program": "dft", "energy_above_hull_meV_per_atom": 31, "magnetic_order": "none"}, "notes_on_the_results": {"notes": ["Every transition is moved up by 0.68 eV, which makes the least direct gap 2.98 eV, as in HSE06. The band gap in HSE06 is 2.70 eV, and without phonons nothing is absorbed between the two.", "The transition across r²SCAN's least direct gap, at the zone-boundary point k = (0.5, 0, 0.5), is weak: its Kane energy 2|p|²/m is 0.23 eV, as a mean over polarisations (0.27 across c and 0.14 along c). The first transition at that point whose mean Kane energy is 1 eV or more lies 0.18 eV higher.", "The polarisations' onsets lie close together: their spread, from where one reaches 1 per μm to where all do, is 0.01 eV.", "Up to 10 eV, the mean ε₂, smoothed, has peaks of 6.6 at 3.4 eV, 6.9 at 4.9 eV, 6.8 at 6.0 eV and 6.5 at 8.0 eV.", "Sunlight (AM1.5G) offers 4.0 mA/cm² above the band gap of 2.70 eV, of which a film 500 nm thick on a mirror, with no reflection at its front, absorbs 1.8 by direct transitions. With only the radiative loss of a perfect absorber with that gap, a film's efficiency would be 3.9%.", "Spin–orbit coupling, which is left out, narrows the least direct gap by 0.21 eV, and may move the onsets by as much.", "The remaining notes are on the crystal's structure and ground state.", "Without spin–orbit coupling, a wide gap in r²SCAN of an oxide of Bi is typically within about 10% of the measured edge of absorption."]}, "run_times": {"this_property": ["HSE06 single point with band energies (19 atoms, 54 k-points, bands at 4 k-points): 50 s on 16 vCPUs (AMD EPYC).", "r²SCAN single point with independent-particle optics, 2 runs (19 atoms, 4×4×4 k-mesh): 11 s (1 k-point for the optics, 34 empty bands) and 8.0 min (66 empty bands) on 4 vCPUs (AMD EPYC).", "Together these used 46 vCPU-minutes."]}}